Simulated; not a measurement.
{"formula": "LiAg2LaCl6", "space_group": "R3", "property": "refractive index and optical absorption", "method": {"name": "r²SCAN+rVV10 by independent particles, moved to HSE06's gap, without excitons, local fields, phonons or spin–orbit coupling", "program": "dft", "known_error": "In our tests on 54 crystals with direct gaps over 1.2 eV, it missed the refractive index measured below the gap by 3% on average, while Abbe numbers were about a quarter too high, and absorption near the edge was often only half the measured."}, "notes": ["r²SCAN+rVV10 misplaces the f levels of La, so the transitions from or to them are unreliable.", "The onsets rest on HSE06's gap, which is too narrow in such halides, and leave out excitons, which lower a real edge and so take back part of that error. In our tests on five, that gap lay from 1.5 eV under the measured edge of absorption to 0.3 above it.", "The remaining notes are on the crystal's structure and ground state.", "r²SCAN+rVV10 puts Cu's and Ag's filled d levels too high, so such a compound's gap is typically 1 to 2 eV too narrow, and can close."], "caution": "The crystal's structure or ground state is in some doubt; see the notes after the results.", "values": {"refractive_index_at_long_wavelengths": 1.85, "electronic_permittivity": 3.44, "refractive_index_at_589_nm": 1.89, "refractive_index_at_589_nm_by_polarisation": {"across c": 1.89, "along c": 1.88}, "birefringence_at_long_wavelengths": 0.012, "birefringence_at_589_nm": 0.013, "abbe_number": 33, "onset_of_direct_absorption_at_1_per_μm_eV": 4.7, "onset_above_band_gap_eV": 0.35, "onset_of_direct_absorption_at_10_per_μm_eV": 5.35, "direct_absorption_at_589_nm_per_μm": 0, "efficiency_of_an_ideal_solar_cell_0.5_μm_thick_by_direct_absorption_percent": 0.0}, "structure": {"cell": {"a": 6.76, "c": 18.52}, "sites": [["Li", "3a", 0, 0, 0], ["Ag", "3a", 0, 0, 0.2011], ["Ag", "3a", 0, 0, 0.6947], ["La", "3a", 0, 0, 0.5], ["Cl", "9b", 0.0016, 0.3003, 0.0889], ["Cl", "9b", 0.0227, 0.6873, 0.5952]], "relaxed_in": "r²SCAN+rVV10", "starting_structure": "a calculated one from the Alexandria database"}, "ground_state": {"method": "r²SCAN+rVV10", "program": "dft", "energy_above_hull_meV_per_atom": 75, "magnetic_order": "none"}, "notes_on_the_results": {"notes": ["Every transition is moved up by 1.02 eV, which makes the least direct gap 4.35 eV, as in HSE06. That is also its band gap.", "The transition across r²SCAN+rVV10's least direct gap, at Γ, is forbidden or nearly so: its Kane energy 2|p|²/m is under 0.01 eV. The first transition at that point whose mean Kane energy is 1 eV or more lies 1.26 eV higher.", "Direct absorption that is under 1 per μm, but can still matter in a thick piece, begins at the least direct gap of 4.35 eV.", "The polarisations' onsets lie close together: their spread, from where one reaches 1 per μm to where all do, is 0.01 eV.", "Up to 11 eV, the mean ε₂, smoothed by 0.1 eV, has peaks of 2.1 at 6.2 eV, 2.7 at 6.9 eV, 4.3 at 8.8 eV and 4.8 at 9.8 eV.", "The remaining notes are on the crystal's structure and ground state.", "The crystal's relaxation moved far from the starting structure."]}, "run_times": {"this_property": ["HSE06 single point with band energies (10 atoms, 25 k-points, bands at 3 k-points): 13 s on 16 vCPUs (Intel Xeon).", "r²SCAN+rVV10 single point with independent-particle optics (10 atoms, 4×4×4 k-mesh, 105 bands, k·p interpolation between the k-points): 68 s on 4 vCPUs (Intel Xeon).", "r²SCAN+rVV10 single point with independent-particle optics (10 atoms, 4×4×4 k-mesh, 1 k-point for the optics, 33 empty bands): 43 s on 4 vCPUs (Intel Xeon).", "Together these used 11 vCPU-minutes."]}}